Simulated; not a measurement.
{"formula": "GaTe", "space_group": "P6_3/mmc", "property": "a calculation that gave no result", "of": {"calculation": "a search for hops in a learned potential", "settings": {"ion": "Te", "by": "interstitial"}}, "method": {"name": "a search for hops in a learned potential, for the crystal as relaxed in r²SCAN+rVV10", "program": "UPET 0.3.1, and the DFT code"}, "notes": ["The remaining notes are on the crystal's structure and ground state.", "Without spin–orbit coupling, a narrow gap in r²SCAN+rVV10 of a compound of Sb, Te, Hg or Tl can be too wide as well as too narrow."], "structure": {"cell": {"a": 4.068, "c": 16.986}, "sites": [["Ga", "4f", "1/3", "2/3", 0.1786], ["Te", "4f", "1/3", "2/3", 0.6044]], "relaxed_in": "r²SCAN+rVV10", "starting_structure": "a calculated one from the Materials Project"}, "ground_state": {"method": "r²SCAN+rVV10", "program": "dft", "energy_above_hull_meV_per_atom": 0, "magnetic_order": "none"}, "notes_on_the_results": {"notes": ["No barrier is given for interstitial Te, since the search in the learned potential failed to reach the saddle of a hop that may decide the barrier, and a second search, in PET-OMat, gave no sound path either. So DFT had no sound path to calculate. The search ran in the learned potential PET-MAD, in a supercell of 72 atoms that repeats every 12.2 Å, with the crystal's lattice held. The interstitial and its saddles were then relaxed again in a cell of 216 atoms (20.9 Å), whose energies are given. The potential has no notion of charge. The interstitial can rest in several forms. Form A is at (0.09, 0.55, 0.25), with 2 Ga at 2.50 Å, 1 more Ga at 3.46 Å and 2 Te at 3.46 Å (2 atoms of Ga have moved up to 1.1 Å). Form B, which is 0.51 eV higher, is at (0.00, 0.50, 0.00), with 2 Ga at 3.59 Å and 2 Te at 2.83 Å. Energies are counted from the interstitial's lowest form. The interstitial's lowest hops are one from form A to form A, of 1.48 Å along a, with its saddle at 0.06 eV; one from form B to form B, of 4.07 Å along a, at 0.61 eV; one from form B to form B, of 2.02 Å along a, at 0.61 eV; one from form A to form B, of 4.25 Å, at 0.79 eV (1.04 in the smaller cell); one from form A to form B, in which 2 atoms move together, by 2.88 and 2.12 Å, at 0.93 eV (1.18 in the smaller cell). Of 17 candidate hops, 8 were followed to a saddle. As the potential relaxes them, without DFT, the hops that it followed to a saddle cross the crystal along a, or along a like direction in a separate row at 0.61 eV, which is at best an upper limit. That figure doesn't count as a value. Halfway along, and roughly relaxed by the potential in the smaller cell, one hop whose saddle wasn't reached lies at 0.64 eV. The search broke down there, so that is no result. Its band had its highest image at 9.68 eV when given up, which is no result either. The search was then repeated with PET-OMat as the potential. As the potential relaxes them, without DFT, the hops that it followed to a saddle cross the crystal in the ab plane at 0.76 eV, which is at best an upper limit. That figure doesn't count as a value. Halfway along, and roughly relaxed by the potential in the smaller cell, one hop whose saddle wasn't reached lies at 0.58 eV. The search broke down there, so that is no result. Its band had its highest image at 1.53 eV when given up, which is no result either. Every barrier, place, length and energy here, but the perfect crystal's, comes from structures that the learned potential relaxed and DFT didn't. Fixed settings of the search for hops, unless a run says otherwise: BFGS relaxes the defect's forms to 0.015 eV/Å or for 150 steps, whichever comes first. Each hop is first relaxed halfway along, in up to 5 of the roomiest ways past the atoms in between. Only hops that may bear on a barrier, and a few more, get a band, by one of those ways. Another way gets one only if its middle lies below that band's top, so a lower way can be missed. A band starts with 5 to 9 images between its ends, and has springs of 1 eV/Å² and the improved tangent. FIRE moves it to 0.3 eV/Å or for 25 steps, and then, with its top image climbing and looser limits for the others, to 0.04 eV/Å or for 80 steps. A band that passes a resting place is split there. A top image that hasn't settled is then moved on its own, by BFGS. A hop is given up if its ends relax to other places, if over 0.12 eV/Å is left on its top image, or if an atom jumps over 2.2 Å between images. In a larger cell BFGS relaxes each form and saddle to 0.01 eV/Å or for 110 steps, with a saddle kept from moving along its band. Any band still running 120 minutes into the search is stopped, and so is any relaxation at 180 minutes. Within one search, any second potential only recalculates the energies, with no atom moved, and its figures aren't given here."]}, "run_times": {"this_calculation": ["The learned potential PET-MAD, relaxations and nudged elastic bands for an interstitial's hops, then single points of the smaller cell in PET-OMat (73 atoms, at least 8 paths, minima and saddles relaxed again with 217 atoms): 72 min on 16 vCPUs (AMD EPYC).", "The learned potential PET-OMat, relaxations and nudged elastic bands for an interstitial's hops, then single points of the smaller cell in PET-MAD (73 atoms, at least 7 paths, minima and saddles relaxed again with 217 atoms): 34 min on 16 vCPUs (AMD EPYC).", "Together these used 28 vCPU-hours."]}}